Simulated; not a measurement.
{"formula": "BaGeB2S6", "space_group": "P1", "property": "refractive index and optical absorption", "method": {"name": "r²SCAN by independent particles, moved to HSE06's gap, without excitons, local fields, phonons or spin–orbit coupling", "program": "dft", "known_error": "In our tests on 54 crystals with direct gaps over 1.2 eV, it missed the refractive index measured below the gap by 3% on average, while Abbe numbers were about a quarter too high, and absorption near the edge was often only half the measured."}, "notes": ["The onsets share the error of HSE06's gap. In our tests on 150 semiconductors to which it gave 1 to 4 eV, HSE06 missed the measured gap by 0.3 eV on average, and was up to about 1 eV too narrow in ionic ones.", "Coordinates of k are in the reciprocal axes of the conventional cell.", "The remaining notes are on the crystal's structure and ground state.", "The gap in r²SCAN is typically 20 to 30% too narrow, by our tests."], "structure": {"cell": {"a": 5.808, "b": 5.972, "c": 6.098, "alpha": 103.01, "beta": 98.23, "gamma": 100.74}, "sites": [["Ba", "1a", 0, 0, 0], ["Ge", "1a", 0.5357, 0.7843, 0.3986], ["B", "1a", 0.3787, 0.5214, 0.799], ["B", "1a", 0.8047, 0.3826, 0.5618], ["S", "1a", 0.108, 0.2837, 0.5994], ["S", "1a", 0.2628, 0.562, 0.0903], ["S", "1a", 0.4233, 0.8278, 0.7372], ["S", "1a", 0.6011, 0.1292, 0.3068], ["S", "1a", 0.6758, 0.4229, 0.8352], ["S", "1a", 0.8702, 0.6635, 0.451]], "relaxed_in": "r²SCAN", "starting_structure": "a guess, made by putting other elements into another crystal's structure, and relaxing or resizing it with learned potentials"}, "values": {"refractive_index_at_long_wavelengths": 2.39, "electronic_permittivity": 5.73, "refractive_index_at_589_nm": 2.5, "refractive_index_at_589_nm_by_polarisation": {"at 28° from a": 2.46, "at 30° from b": 2.47, "at 36° from c": 2.57}, "birefringence_at_long_wavelengths": 0.089, "birefringence_at_589_nm": 0.115, "abbe_number": 18, "onset_of_direct_absorption_at_1_per_μm_eV": 3.76, "onset_above_band_gap_eV": 0.18, "onset_of_direct_absorption_at_10_per_μm_eV": 3.88, "direct_absorption_at_589_nm_per_μm": 0, "efficiency_of_an_ideal_solar_cell_0.5_μm_thick_by_direct_absorption_percent": 0.4}, "ground_state": {"method": "r²SCAN", "program": "dft", "energy_above_hull_meV_per_atom": 0, "magnetic_order": "none"}, "notes_on_the_results": {"notes": ["Every transition is moved up by 0.68 eV, which makes the least direct gap 3.75 eV, as in HSE06. The band gap in HSE06 is 3.57 eV, and without phonons nothing is absorbed between the two.", "The transition across r²SCAN's least direct gap, at a point near k = (0.12, −0.43, 0.45), is weak: its Kane energy 2|p|²/m is 0.14 eV, as a mean over polarisations. The first transition at that point whose mean Kane energy is 1 eV or more lies 1.43 eV higher.", "The polarisations' onsets lie close together: their spread, from where one reaches 1 per μm to where all do, is 0.04 eV.", "Up to 11 eV, the mean ε₂, smoothed, has a peak of 9.9 at 6.8 eV."]}, "run_times": {"this_property": ["HSE06 single point with band energies (10 atoms, 48 k-points, bands at 9 k-points): 27 s on 16 vCPUs (AMD EPYC).", "r²SCAN single point with independent-particle optics, 2 runs (10 atoms, 96 k-points): 35 s (1 k-point for the optics, 24 empty bands) and 6.4 min (44 empty bands) on 4 vCPUs (AMD EPYC).", "Together these used 35 vCPU-minutes."]}}